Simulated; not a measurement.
{"formula": "Sr6InCr(BO3)6", "space_group": "R-3", "property": "magnetic ground state among collinear orders", "method": {"name": "r²SCAN+U (U = 1 eV on Cr)", "program": "dft", "known_error": "On oxides and halides with a U in our tests, it told rightly whether a magnet has a net moment or is an antiferromagnet in 158 of 184, missed measured ordered moments by 0.3 μB on average, and gave an order to 10 of 11 that really have none."}, "notes": ["The moments are spins alone, and a site's is that within a sphere whose radius is about 0.4 of its atom's shortest bond.", "In our tests on oxides, the gap in r²SCAN with a U missed measured ones by 0.5 eV on average, and was about as often too wide as too narrow."], "caution": "Some of these results are doubtful; see the notes after them.", "values": {"magnetic_order": "ferromagnetic", "kind_of_order_is_decided_in_this_method": false, "net_moment_μB_per_formula_unit": 3.0, "magnetisation_T": 0.091, "site_moments_μB": {"Cr": 2.44}}, "structure": {"cell": {"a": 12.094, "c": 9.094}, "sites": [["Sr", "18f", 0.0408, 0.472, 0.3051], ["In", "3a", 0, 0, 0], ["Cr", "3b", 0, 0, 0.5], ["B", "18f", 0.0562, 0.1893, 0.2378], ["O", "18f", 0.0092, 0.2638, 0.1877], ["O", "18f", 0.0287, 0.8738, 0.1464], ["O", "18f", 0.0453, 0.1575, 0.3855]], "relaxed_in": "r²SCAN+U (U = 1 eV on Cr)", "starting_structure": "a calculated one from the Materials Cloud three-dimensional crystals database, as copied in the data set Massive Atomic Diversity"}, "ground_state": {"method": "r²SCAN+U", "program": "dft", "energy_above_hull_meV_per_atom": 0}, "notes_on_the_results": {"notes": ["The magnetic order is undecided, since the lowest states are too close to rank with confidence. One of them has opposed spins and no net moment, and the values are for another. The spins lie 7.6 Å or more apart and hardly couple, so they would be paramagnetic at all but the lowest temperatures.", "This is the lowest state found from five collinear starts. With the full k-points, and relaxed only where that promised a gain, the best other state, in which the share of Cr–Cr pairs that are opposed is 2/3 at 7.61 Å, lies within 0.1 meV per Cr of it."]}}